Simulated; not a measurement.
{"formula": "Fe3Al2Si3", "space_group": "P-1", "property": "point defect", "of": {"defect": "Fe vacancy", "site": ["Fe", "2i", 0.3645, 0.028, 0.2328]}, "method": {"name": "HSE06 supercell at one k-point, with the atoms held where r²SCAN left them after a search in PBEsol, and corrected for its size", "program": "VASP 6.6.1, with our DFT code for the band gap and the permittivities, and pydefect 0.10.1 for the correction", "known_error": "This sort of defect wasn't checked systematically, but donors' levels deeper than 0.1 eV were 0.3 eV from measured ones on average, and anion vacancies' 0.5 eV."}, "notes": ["Charges from +2 to −4 were calculated, in a supercell of 80 atoms whose images lie 9.9 Å apart. There, at one mean-value k-point, away from Γ, VASP relaxed 50 defect structures with PBEsol, and then, with r²SCAN, the best at each charge that the defect held. A relaxation stops, often at its first step in the second functional, once it is predicted to gain under 4 meV more in the first or 8 meV in the second, and that gain is counted. One that runs out of steps may have up to 50 meV left. The size correction (after Kumagai and Oba) uses a static permittivity of 37 to 49 by axis, from our DFT code's perturbation theory with r²SCAN. That functional gives this crystal a direct gap of only 0.43 eV, so the permittivity is a rough one, from a coarse k-mesh that avoids the points of high symmetry. Of three sites it is on the one that is lowest at a charge of −2, by 0.09 and 0.24 eV in PBEsol. Its other charges were started only there, and on another site its levels may differ.", "HSE06 may make the gap of a non-magnetic compound of Fe far too wide, as it does pyrite's by over 1 eV, so levels may lie nearer one edge or both than is given.", "The remaining notes are on the crystal's structure and ground state.", "In an intermetallic compound, boride, carbide or silicide of a transition metal, the gap in r²SCAN can be too wide as well as too narrow."], "caution": "Some of these results are doubtful; see the notes after them.", "values": {"host_band_gap_eV": 1.0}, "structure": {"cell": {"a": 4.561, "b": 6.27, "c": 7.392, "alpha": 101.84, "beta": 106.79, "gamma": 100.59}, "sites": [["Fe", "2i", 0.0392, 0.2913, 0.4143], ["Fe", "2i", 0.1345, 0.3181, 0.0569], ["Fe", "2i", 0.3645, 0.028, 0.2328], ["Al", "2i", 0.0505, 0.6443, 0.272], ["Al", "2i", 0.4135, 0.6749, 0.0511], ["Si", "2i", 0.1802, 0.9771, 0.8876], ["Si", "2i", 0.2752, 0.0411, 0.5322], ["Si", "2i", 0.4582, 0.587, 0.6521]], "relaxed_in": "r²SCAN", "starting_structure": "a measured one from the Crystallography Open Database"}, "ground_state": {"method": "r²SCAN", "program": "our DFT code", "energy_above_hull_meV_per_atom": 0, "magnetic_order": "none"}, "notes_on_the_results": {"notes": ["VASP then ran HSE06 on two of the defect's structures and on the perfect cell, with the atoms held. Those are the states that were stable in r²SCAN or might become so, and the hybrid hasn't tested any other charge. The valence-band top is the perfect cell's highest level, moved by r²SCAN's step from its k-point to the true top, and the gap of 1.0 eV is HSE06's by our DFT code.", "In a hybrid, at least one of this crystal's defects came out stable throughout the gap with its spin spread over many atoms. So the host's own atoms probably take moments in any cell that has spin, which then lies far too low beside those that were run without it. No charge or level here is settled.", "As the Fermi level rises through the gap, the defect's charge seems to go from 0 to −2. (0/−2) isn't settled: at a charge of −1, not every starting structure settled in the search for a distortion that traps its hole. Whatever that state's energy, the charges 0 and −2 cross 0.49 eV above the valence-band top and 0.51 eV below the conduction-band bottom. The charge of 0 may not be stable at all, since the state at a charge of −1 may lie lower. No positive state was found to be stable in the gap.", "Counting from the valence-band top, the study from r²SCAN's energies, in the same gap, has (0/−2) unsettled at 0.45 eV. Not all of that study's levels are settled.", "At a charge of −2, its 6 nearest Si (at first 2.20 to 2.49 Å away) move by up to 0.1 Å outwards and 0.3 Å inwards, its 2 nearest Al (at first 2.43 to 2.68 Å away) move by under 0.05 Å on average, and its nearest Fe (at first 2.64 Å away) moves by under 0.05 Å on average. At a charge of 0, its 6 nearest Si (at first 2.20 to 2.49 Å away) move by up to 0.1 Å outwards and 0.2 Å inwards, its 2 nearest Al (at first 2.43 to 2.68 Å away) move by under 0.05 Å on average, and its nearest Fe (at first 2.64 Å away) moves by under 0.05 Å on average.", "At the higher charges, the vacancy's holes can bond the anions around it in many ways. So further starting structures brought those anions together, or moved one towards the empty site. The most promising new structures, if any, were also relaxed in r²SCAN, and count where it finds them clearly lower. A still lower one isn't ruled out. Not every starting structure settled in the search for a distortion that traps a hole at a charge of −2, so a lower state at a charge of −1 may have been missed."]}, "run_times": {"this_property": ["Our DFT code, r²SCAN single point (16 atoms, 60 k-points): 6 s on 4 vCPUs (AMD EPYC).", "Our DFT code, HSE06 single point with band energies (16 atoms, 96 k-points, bands at 4 k-points): 4.7 min on 16 vCPUs (Intel Xeon).", "Our DFT code, r²SCAN single point with band energies (16 atoms, 112 k-points, bands at 4 k-points): 5 s on 16 vCPUs (AMD EPYC).", "Our DFT code, r²SCAN DFPT permittivity and Born charges with their ground state (16 atoms, 45 k-points): 81 s on 16 vCPUs (AMD EPYC).", "Our DFT code, r²SCAN DFPT Γ-point phonons with their ground state (16 atoms, 45 k-points): 42 s on 16 vCPUs (Intel Xeon).", "pydefect, finite-size charge corrections, 34 runs: 1 to 2 s each on 4 vCPUs, summing to 66 s.", "Its runs, timed or not, include those on the perfect crystal, and the semilocal search for the defect's structures."]}}